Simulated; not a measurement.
{"film": "Ni2Si", "face": "δ-Ni₂Si(100)", "precursor": "Ni(iPr-amd)2", "co_reactants": ["Si3H8"], "abbreviations": {"HiPr-amd": "N,N'-diisopropylacetamidine, C8H18N2", "iPr-amd": "N,N'-diisopropylacetamidinate, C8H17N2"}, "about": "A calculated cycle of thermal atomic layer deposition (ALD), in growth on one face of the film itself, so it says nothing of nucleation on another material. Its values are calculated, and use a measurement only where they say so. The precursor and the process may never have been tried, and volatility wasn't calculated. * marks an adsorbed species, (g) a gas and (s) a solid. Formulas show which atoms are joined, and no multiple bonds.", "caveat": "In rev-vdW-DF2's tests of this slab with Cl, CO and an adatom, a finer k-mesh than the energies' moved an energy of adsorption by up to 0.007 eV (0.5%), a wider cell (where the site was the same) by 0.009 eV (0.7%), and more held layers by 0.07 eV (5.0%), where the percentages are of those energies' mean size. The film is taken to be this form of the crystal, though it may grow in another, or be amorphous.", "series": ["Thermal ALD on δ-Ni₂Si(100) with Si3H8, in which the metal's precursor changes", "Thermal ALD on δ-Ni₂Si(100) from Ni(iPr-amd)2, in which the co-reactant changes", "Thermal ALD from Ni(iPr-amd)2 and Si3H8, in which the film or its face changes"], "conditions": "Ni(iPr-amd)2 at 10 Pa for 2 s, then Si3H8 at 100 Pa for 10 s, each followed by 5 s in vacuum.", "method": {"slab": "The slab was cut from the crystal at rev-vdW-DF2's lattice (a = 5.016, b = 3.715, c = 7.040 Å), and is 6.9 Å thick, with its lowest 44% of atoms held and Ni outermost. In rev-vdW-DF2 it had the lowest surface energy, by only 1 to 3%, of 57 endings of 9 low-index faces that aren't polar, each in its smallest cell, at chemical potentials midway between those of the film's equilibria with its two neighbouring solids.", "dft": "Plane-wave PAW DFT in our DFT code. Each adsorbed fragment and each step was calculated alone on a slab about 11 to 14 Å wide. Learned potentials proposed poses and paths, and rev-vdW-DF2 gave the structures and the adsorbates' harmonic vibrations. r²SCAN+rVV10, optB88-vdW and RPBE are single points on those. optB88-vdW is close kin to rev-vdW-DF2, so their agreement shows little. RPBE has no dispersion, and can leave a molecule unbound on those structures, which acts as a false barrier to its landing, so its kinetics means little for bulky precursors.", "network": "The steps were listed by rule: the loss of each ligand, the scissions of small fragments, chosen transfers of H and of ligands, and the ways to volatile products. A step outside that list may be faster. A metal complex or silane that any of our cycles doses is taken only in the pose in which it lands, even where a step makes it on the face. Some have a form that is lower by 0.2 to about 2 eV, so such a step can be far too slow. A larger ligand breaks down only by the one or two routes that a rough search with the learned potential PET-MAD found easiest, and takes H in one order. That choice matters: for one Ru precursor, adding other cycles' carbon fragments cut the growth 7 to 600 times, and the precursor's own deposition thousands of times.", "rates": "Harmonic transition-state theory, on the adsorbates' own modes less a saddle's lowest, with those under 50 cm⁻¹ raised to that, and ideal gases with their full entropy. There's no tunnelling, and equivalent paths count once. Diffusion and a molecule's landing in its adsorbed state are assumed to have no barrier. An atom joins or leaves a solid, with no barrier, as a bare adatom. On a flat face a lone one usually lies well above the solid, so the last ligand may leave more easily at a real step or island. A metal atom can also do so with one of the face's O, as at a kink, and in a further run with one halogen. Either can give etching, which may or may not be real. Where DFT's layers of a compound film's own elements, or of Al or Zn, gather into islands, atoms also pass straight between those and the solids, which can speed etching as well as growth, though a step's values are a lone adatom's. Other atoms first have to leave theirs.", "simulation": "Our own mean-field rate equations, with 15 sites a nm² and nothing fitted to measurements, ran from the clean face for up to 100 cycles. Residues can go on building up for thousands, so even a growth that isn't marked as still changing may later fall, or stop. By-products never return, one with a metal, Si or B but no C or H leaves no faster than its vapour pressure in that functional allows (where it isn't also a reactant, and the calculated solids and 100 Pa of O2 can make it up; RPBE's is often many powers of ten above the others', and can give false etching), and the face keeps its structure. In a cycle, residues stay on top and block the face, and a solid that their chemical potentials favour is only noted. The precursor was also run by itself, on the steps that all its cycles on this face share, and once more with its metal's carbides, nitrides, oxides and phosphides free to grow and one atomic layer of the film within reach. Any carbon of its own can also become graphite, with no barrier, in a third such run, and in no other. In those three its own O, and its N except on a nitride, are crowded as its other fragments are. No other solid has a surface of its own, so the model can miss the growth of an oxide that ends a real window. The cycles ended sooner only where they repeated exactly, or were very slow to integrate. Any others are marked as still changing if their deposit varied by over 5% plus 0.005 atoms a nm² in the last 30, unless they swing. A swing's mean can depend on the time steps. The metal and each calculated compound of the film's two elements can grow, with no barrier to nucleation or to mixing, though a bare metal atom reaches a compound only through its pure solid, and one atomic layer of the earlier film can react in each cycle, or in the whole of a reactant's run by itself. Many windows rest on that depth. Si or B that nothing takes up stays adsorbed, so its dose limits itself by assumption. Bare foreign adatoms that are under 1e-20 a site name no solid, unless the face also holds islands of them, or bare carbon chains.", "crowding": "A fragment's binding weakens as in DFT's layers of it, or of one with the same two or more atoms other than H, and steeply beyond the densest, which a small cell can make too sharp for a large ligand. Any other, and NH3, is raised by the layer's spreading pressure times its van der Waals footprint, and if it's volatile by at most its binding. Any attraction in DFT's layers is left out, unless single atoms gather into islands. A gas with a calculated vapour pressure counts as volatile above 1e-4 Pa, a sharp switch that can itself start or stop the growth. Only this cycle's own layers lend their curves, so another cycle on this face may crowd the same fragment differently. A molecule that may lie on top of the layer takes almost no room, so one that evaporates slowly can pile up past a layer. A metal complex's saddle is raised as its reactants are, and any other by the mean of its two sides. There are no hydrogen bonds between unlike species, so NH3 and H2O are hindered too much. In 5678 of our rev-vdW-DF2 calculations of a fragment or a saddle in a layer of another, made after this rule was chosen, the mean rise was 0.52 eV, and 0.80 eV by this rule, whose mean error was 0.50 eV (77% of the rises' mean size). 40% of those layers were of O, CO, Cl or F, and 75% on pure metals. A full layer can jam, since a step's products need their whole size in it, which can give a false lack of growth. Growth can be very sensitive to those sizes: making one residue 7% smaller cut one cycle's a hundredfold, and giving fragments that differ only in H their own sizes, in place of one, moved some onsets by over 200 K, in several functionals alike. The model also assumes that H crowds only H, that bare metal atoms crowd only each other, that a co-reactant's own O, N, halogen, Si, B, Al or Zn species crowd only each other (but for O beside a halide or oxide precursor), and that all the rest crowd each other. In DFT's layers those groups do crowd each other. The assumption stands in for a real layer's defects and for reactions on top of it, so the groups' amounts can add up to more than a real face holds. One further run has a single group. Where a layer was calculated in two cells, and its lone fragment binds more strongly in the wider one than in the narrower, that gain is left out, as is any smaller repulsion."}, "checks_against_measurements": ["This model missed our pass mark against published processes (70% of each outcome right, and temperatures within 50 K, better than guessing their median and 75% in order). So did an earlier version, whose cases guided its changes. It ran at its own doses, on flat faces, and is fitted to no case, but wasn't built blind to any. Growth counted, self-limited or not, at any temperature that the paper tried, unless one foreign solid stayed favoured. The figures are rev-vdW-DF2's. Its new cases are too few for a pass. Of 6 processes that grew the metal, it grew it in 3, but all of those are just old cases with one more dose. In 6 that grew an oxide or a nitride, it grew no metal, but nothing else either. For 7 precursors, its temperatures of decomposition were a mean 219 K from the published ones (42% of the absolute temperature; +162 K with its sign), or 120 K (23%; +40 K) if their carbon can become graphite, against 85 K for guessing their median. Many of the published ones are only upper bounds, and one is disputed. On the old cases, which are no test of the changes, it grew the metal in 19 of the 24 that did (RPBE in 4, and rev-vdW-DF2 in 2 if every adsorbate crowds every other), and wrongly in 3 of the 11 that didn't. It was off by 78 K (16%; +58 K) in 18 lowest reported temperatures of growth, against 47 K for guessing, and by 267 K (50%; +255 K) in 8 of decomposition, or 126 K (24%; +37 K) with graphite, against 86 K. Temperatures outside 50 to 650 °C count as those ends, and without graphite 9 of the 15 precursors didn't decompose below 650 °C. Most of the processes that grew the metal burn the ligands of Ru, Rh or Ir, and none confirms the model's growth from a chloride, or of a silicide or an aluminide.", "Against the tabulated enthalpies of 26 whole reactions of 12 precursors (halides, carbonyls and RuO₄), for each molecule of precursor, the mean absolute error was 1.57 eV (47% of the mean size) in rev-vdW-DF2, 1.59 (47%) in r²SCAN+rVV10, 1.94 (57%) in optB88-vdW and 1.76 (52%) in RPBE. Every one was too far uphill in every method, so the methods' spread doesn't show this error. VASP repeated three of them in all but RPBE, and was a further 0.05 to 0.36 eV uphill (2% to 13% of the error). In rev-vdW-DF2, 93 differences between them of over 0.3 eV (5.1 on average) were 15% off, and 95% had the right sign. So rev-vdW-DF2 missed our pass mark (0.5 eV and 15%). For 3 that burn two precursors' ligands, the mean absolute error was 5.53 eV (8.9% of the mean size) in rev-vdW-DF2, 4.46 (7.1%) in r²SCAN+rVV10, 5.67 (9.1%) in optB88-vdW and 4.88 (7.8%) in RPBE. So rev-vdW-DF2 missed our pass mark (the same).", "Against 15 barriers of small molecules on Ru, Rh, Ir and NiAl, derived from measurements (three are those of functionals that match molecular beams, one of them RPBE), the mean absolute error was 0.41 eV (46% of the mean size) in rev-vdW-DF2, 0.50 (55%) in r²SCAN+rVV10, 0.35 (39%) in optB88-vdW and 0.16 (18%) in RPBE. On average rev-vdW-DF2 put the 7 from the gas 0.56 eV (77%) too low, the 5 splittings on the surface 0.29 eV (31%) too low and the 3 recombinations 0.28 eV (22%) too high. In rev-vdW-DF2, 29 differences between them of over 0.2 eV (0.87 on average) were 58% off, and 86% had the right sign. So rev-vdW-DF2 missed our pass mark (0.2 eV and 25%, with differences under 50% off and 85% right in sign). RPBE met it. Trends between faces are barely tested. No measured case had a halogen, a precursor or a large ligand, or was on Mo or a silicide.", "Against 9 binding energies of H, O and small molecules on Ru, Rh and Ir, derived from measurements, the mean absolute error was 0.33 eV (29% of the mean size) in rev-vdW-DF2, 0.49 (43%) in r²SCAN+rVV10, 0.33 (29%) in optB88-vdW and 0.29 (25%) in RPBE. In rev-vdW-DF2, all of them were too strong. RPBE's error is mostly that of NH₃ and two alkanes, which it binds too weakly or not at all. In rev-vdW-DF2, 7 differences between them of over 0.2 eV (0.61 on average) were 25% off, and 100% had the right sign. So rev-vdW-DF2 missed our pass mark (0.2 eV and 25%, with differences under 50% off and 85% right in sign). Trends between faces are barely tested. No measured case had a halogen, a precursor or a large ligand, or was on Mo or a compound."], "this_network": {"fragments": 76, "steps": {"with a saddle": 107, "with no saddle on their lowest proposed path": 1, "with an estimated top": 3}, "layers": 16}, "how_steps_are_given": "Each functional's list is the reaction energy and the barrier (electronic, in eV), and log10 of the rate constant per second at 200, 300 and 400 °C. All are for the bare face, and count from reactants that lie apart, so crowding changes them. A rate is the constant times each reactant's coverage, and a landing's is for one site at its dose's pressure. The bonds and the prefactor are rev-vdW-DF2's, and the prefactor goes with the electronic barrier at 300 °C. The lists of fastest steps rank only scissions, chosen transfers and desorption, and not additions or most other reverse steps, which may be faster.", "cycle": {"simulation": "rev-vdW-DF2's at 175 °C", "outcome": "self-limited growth, off the film's composition, with solid C favoured; a dose converts or removes nearly all of the main solid within reach, so the amounts may depend on that assumed depth", "its last cycle's balance for each Ni atom, to two figures, without traces but with side reactions, which an endless supply of gas can make huge": "Ni(iPr-amd)2(g) + 0.67 Si3H8(g) → NiSi2(s) + 2 CH3CH(CH3)NC(CH3)NC(CH3)CH3(g) + 3.7 H2(g)", "route": "One closed route along that cycle's net flows, for one unit of NiSi2. Others run beside it, so its net reaction needn't be the balance.", "net": {"reaction": "Ni(iPr-amd)2(g) + 2/3 Si3H8(g) → NiSi2(s) + 2 CH3CH(CH3)NC(CH3)NC(CH3)CH3(g) + 11/3 H2(g)", "electronic energy, and free energy at 200, 300 and 400 °C with each gas at 1 bar, in eV": {"rev-vdW-DF2": [-0.75, -3.74, -4.27, -4.8], "r²SCAN+rVV10": [-0.51, -3.5, -4.03, -4.56], "optB88-vdW": [-3.36, -3.89, -4.42], "RPBE": [-1.0, -3.99, -4.52, -5.06]}, "by_other_methods": {"about": "Enthalpy at 298 K, partly from measurement. The gases and the solid's free atoms are in each method, in Gaussians, with rev-vdW-DF2's vibrations. The atoms condense by their elements' measured enthalpies of sublimation (CRC Handbook, 2000), and a compound forms from its elements in rev-vdW-DF2. It has no spin–orbit coupling, whose lowering of a heavy atom would put deposition further downhill. No rate or simulation uses it. Against the tabulated enthalpies of 12 reductions of gaseous halides and oxides by H₂, the mean absolute error was 0.46 eV (20% of the mean size) in ωB97M-V, 0.55 (23%) in ωB97M(2) and 0.35 (15%) in CCSD(T). So ωB97M-V missed our pass mark (0.5 eV and 15%). On the 26 reactions by which the slabs' methods were checked, the mean absolute error was 0.72 eV (21% of the mean size) in ωB97M-V, 0.85 (25%) in ωB97M(2) and 0.32 (9.4%) in CCSD(T). On the 3 that burn ligands, the mean absolute error was 1.68 eV (2.7% of the mean size) in ωB97M-V, 1.68 (2.7%) in ωB97M(2) and 0.32 (2.1%) in CCSD(T) (on the 1 that gave a value). No scored case had Rh or Ir. The double hybrid ωB97M(2) can break down on Ni and Co complexes: it gives 4.0 eV for Ni(CO)4 → Ni + 4 CO, over twice CCSD(T)'s 1.9. No scored case had Co.", "enthalpy_at_25_°C_eV": {"ωB97M-V": -0.98, "ωB97M(2)": -0.75}}}, "doses": [{"dose": "Ni(iPr-amd)2", "sum": "Ni(iPr-amd)2(g) + Si* → NiSi(s) + 2 CH3CH(CH3)NC(CH3)NC(CH3)CH3(g) + H2(g)", "steps": [{"step": "Ni(iPr-amd)2(g) → Ni(iPr-amd)2*", "rev-vdW-DF2": [-3.2, 0.0, 3.6, 3.6, 3.6], "r²SCAN+rVV10": [-3.63, 0.0, 3.6, 3.6, 3.6], "optB88-vdW": [-3.41, 0.0, 3.6, 3.6, 3.6], "RPBE": [0.15, 0.15, -7.3, -6.9, -6.6]}, {"step": "Ni(iPr-amd)2* → Ni(iPr-amd)* + iPr-amd*", "note": "Its top is the highest of several saddles.", "rev-vdW-DF2": [-1.84, 7.5, 8.6, 9.4], "r²SCAN+rVV10": [-1.83, 0.83, 5.0, 6.5, 7.6], "optB88-vdW": [-1.7, 7.5, 8.6, 9.3], "RPBE": [-1.78, 9.9, 10.5, 11.0], "bonds_at_the_saddle": "Ni–N 3.41 Å", "log10_prefactor": 13.8}, {"step": "Ni(iPr-amd)* → Ni(CH3CH(CH3)NC(CH3)NC(CH3)CH3)* + H*", "rev-vdW-DF2": [0.1, 0.62, 8.6, 9.6, 10.2], "r²SCAN+rVV10": [0.09, 0.62, 8.6, 9.5, 10.2], "optB88-vdW": [0.21, 0.74, 7.3, 8.5, 9.3], "RPBE": [-0.22, 0.25, 12.5, 12.8, 13.0], "bonds_at_the_saddle": "C–H 1.55 Å", "log10_prefactor": 15.0}, {"step": "Ni(CH3CH(CH3)NC(CH3)NC(CH3)CH3)* → Ni* + CH3CH(CH3)NC(CH3)NC(CH3)CH3*", "rev-vdW-DF2": [0.13, 0.27, 9.4, 10.0, 10.3], "r²SCAN+rVV10": [0.21, 0.33, 8.8, 9.4, 9.8], "optB88-vdW": [0.09, 0.23, 9.8, 10.3, 10.6], "RPBE": [0.13, 0.35, 8.5, 9.2, 9.7], "bonds_at_the_saddle": "Ni–N 2.71 Å", "log10_prefactor": 12.3}, {"step": "iPr-amd* → CH3CH(CH3)NC(CH3)NC(CH3)CH3* + H*", "rev-vdW-DF2": [0.19, 0.95, 4.9, 6.4, 7.4], "r²SCAN+rVV10": [0.11, 0.83, 6.1, 7.4, 8.3], "optB88-vdW": [0.34, 1.12, 3.0, 4.9, 6.1], "RPBE": [0.17, 0.93, 5.0, 6.5, 7.5], "bonds_at_the_saddle": "C–H 1.49 Å", "log10_prefactor": 14.7}, {"step": "CH3CH(CH3)NC(CH3)NC(CH3)CH3* → CH3CH(CH3)NC(CH3)NC(CH3)CH3(g)", "times": "2", "rev-vdW-DF2": [2.45, 2.45, -5.5, -1.1, 2.0], "r²SCAN+rVV10": [2.8, 2.8, -9.2, -4.1, -0.6], "optB88-vdW": [2.47, 2.47, -5.7, -1.2, 1.9], "RPBE": [0.6, 0.6, 13.0, 13.1, 13.1], "log10_prefactor": 20.5}, {"step": "2 H* → H2*", "rev-vdW-DF2": [-0.04, 0.4, 9.3, 10.1, 10.7], "r²SCAN+rVV10": [-0.05, 9.7, 10.4, 10.9], "optB88-vdW": [-0.09, 0.4, 9.4, 10.2, 10.7], "RPBE": [-0.01, 0.47, 8.7, 9.6, 10.2], "bonds_at_the_saddle": "H–H 1.59 Å", "log10_prefactor": 13.7}, {"step": "H2* → H2(g)", "rev-vdW-DF2": [0.58, 0.58, 9.0, 9.9, 10.6], "r²SCAN+rVV10": [0.73, 0.73, 7.4, 8.6, 9.5], "optB88-vdW": [0.52, 0.52, 9.7, 10.5, 11.1], "RPBE": [11.2, 11.7, 12.1], "log10_prefactor": 15.0}, {"step": "Ni* → Ni(s)", "reaction_energy_eV": {"rev-vdW-DF2": -0.06, "r²SCAN+rVV10": -0.2, "optB88-vdW": -0.02, "RPBE": 0.08}}, {"step": "1/2 Ni(s) + Si* → 1/2 NiSi2(s)", "times": "2", "reaction_energy_eV": {"rev-vdW-DF2": -0.05, "r²SCAN+rVV10": -0.16, "optB88-vdW": -0.03, "RPBE": 0.04}}, {"step": "NiSi2(s) → NiSi(s) + Si*", "reaction_energy_eV": {"rev-vdW-DF2": -0.44, "r²SCAN+rVV10": -0.28, "optB88-vdW": -0.45, "RPBE": -0.49}}]}, {"dose": "Si3H8", "sum": "NiSi(s) + 2/3 Si3H8(g) → NiSi2(s) + 8/3 H2(g) + Si*", "steps": [{"step": "Si3H8(g) → Si3H8*", "times": "2/3", "rev-vdW-DF2": [-3.5, 0.0, 4.9, 4.9, 4.8], "r²SCAN+rVV10": [-3.94, 0.0, 4.9, 4.9, 4.8], "optB88-vdW": [-3.22, 0.0, 4.9, 4.9, 4.8], "RPBE": [-2.22, 0.0, 4.9, 4.9, 4.8]}, {"step": "Si3H8* → SiH3SiH2SiH2* + H*, with no saddle by assumption", "times": "2/3", "note": "Many starts of Si3H8* fell apart as they relaxed on the learned potential PET-MAD, so the simulation lets it split and rejoin with no saddle, beside any path that has one. DFT didn't test that.", "reaction_energy_eV": {"rev-vdW-DF2": -0.68, "r²SCAN+rVV10": -0.74, "optB88-vdW": -0.48, "RPBE": -0.65}}, {"step": "SiH3SiH2SiH2* → SiH2SiH2* + SiH3*", "times": "2/3", "rev-vdW-DF2": [-0.64, 0.18, 10.9, 11.2, 11.4], "r²SCAN+rVV10": [-0.84, 0.11, 11.6, 11.8, 11.9], "optB88-vdW": [0.23, 10.3, 10.7, 11.0], "RPBE": [-0.49, 0.28, 9.8, 10.3, 10.6], "bonds_at_the_saddle": "Si–Si 3.46 Å", "log10_prefactor": 12.7}, {"step": "SiH2SiH2* → 2 SiH2*", "times": "2/3", "rev-vdW-DF2": [0.06, 0.53, 7.5, 8.4, 9.1], "r²SCAN+rVV10": [-0.06, 0.48, 7.9, 8.8, 9.4], "optB88-vdW": [0.18, 0.58, 7.0, 8.0, 8.8], "RPBE": [0.16, 0.58, 7.0, 8.0, 8.8], "bonds_at_the_saddle": "Si–Si 2.90 Å", "log10_prefactor": 13.1}, {"step": "SiH3* → SiH2* + H*", "times": "2/3", "rev-vdW-DF2": [9.9, 10.5, 11.0], "r²SCAN+rVV10": [0.43, 0.43, 9.4, 10.1, 10.7], "optB88-vdW": [0.39, 0.41, 9.6, 10.3, 10.8], "RPBE": [0.35, 9.9, 10.5, 11.0], "bonds_at_the_saddle": "Si–H 2.37 Å", "log10_prefactor": 13.8}, {"step": "SiH2* → SiH* + H*", "times": "2", "rev-vdW-DF2": [0.03, 0.34, 10.3, 10.8, 11.2], "r²SCAN+rVV10": [0.02, 0.41, 9.5, 10.2, 10.7], "optB88-vdW": [0.06, 9.9, 10.5, 10.9], "RPBE": [-0.06, 0.3, 10.6, 11.1, 11.5], "bonds_at_the_saddle": "Si–H 2.30 Å", "log10_prefactor": 13.8}, {"step": "SiH* → Si* + H*", "times": "2", "rev-vdW-DF2": [-0.02, 0.22, 11.4, 11.7, 12.0], "r²SCAN+rVV10": [0.17, 0.29, 10.7, 11.1, 11.5], "optB88-vdW": [0.01, 0.29, 10.7, 11.2, 11.5], "RPBE": [-0.05, 9.9, 10.5, 10.9], "bonds_at_the_saddle": "Si–H 1.91 Å", "log10_prefactor": 13.7}, {"step": "NiSi(s) + Si* → NiSi2(s)", "reaction_energy_eV": {"rev-vdW-DF2": 0.44, "r²SCAN+rVV10": 0.28, "optB88-vdW": 0.45, "RPBE": 0.49}}, {"step": "2 H* → H2*", "times": "8/3", "values": "as above"}, {"step": "H2* → H2(g)", "times": "8/3", "values": "as above"}]}]}, "competing_reactions": {"fastest_steps_of_each_reactant_and_ligand": {"Ni(iPr-amd)2*": [{"step": "Ni(iPr-amd)2* → Ni(iPr-amd)* + iPr-amd*", "values": "as above"}, {"step": "Ni(iPr-amd)2* → Ni(CH3CH(CH3)NC(CH3)NC(CH3)CH3)(iPr-amd)* + H*", "rev-vdW-DF2": [-0.75, 0.9, 4.4, 5.8, 6.9], "r²SCAN+rVV10": [-0.74, 0.92, 4.2, 5.7, 6.7], "optB88-vdW": [-0.54, 0.97, 3.7, 5.2, 6.3], "RPBE": [-0.34, 1.11, 2.2, 4.0, 5.3], "bonds_at_the_saddle": "C–H 1.70 Å", "log10_prefactor": 13.7}, {"step": "Ni(iPr-amd)2* + H* → Ni(iPr-amd)* + HiPr-amd*", "note": "Its top isn't a converged saddle, but is held where a learned potential's was.", "rev-vdW-DF2": [-1.86, 0.6, 2.9, 4.6], "r²SCAN+rVV10": [-1.86, 1.45, -0.6, 1.9, 3.7], "optB88-vdW": [-1.7, 1.45, -0.6, 1.9, 3.7], "RPBE": [-1.98, 1.58, -2.0, 0.7, 2.7], "log10_prefactor": 14.6}, {"step": "Ni(iPr-amd)2* → Ni(iPr-amd)2(g)", "rev-vdW-DF2": [3.2, 3.2, -11.6, -5.8, -1.7], "r²SCAN+rVV10": [3.63, 3.63, -16.3, -9.6, -5.0], "optB88-vdW": [3.41, 3.41, -13.9, -7.7, -3.3], "RPBE": [-0.15, 0.0, 13.0, 13.1, 13.1], "log10_prefactor": 22.3}], "Si3H8*": [{"step": "Si3H8* → SiH3SiH2* + SiH3*", "note": "Its lowest proposed path had no saddle. Any further barrier is the height of a pose on that path over the lowest one.", "rev-vdW-DF2": [-1.29, 0.0, 13.0, 13.1, 13.1], "r²SCAN+rVV10": [-1.56, 0.0, 13.0, 13.1, 13.1], "optB88-vdW": [-1.07, 0.0, 13.0, 13.1, 13.1], "RPBE": [-1.13, 0.0, 13.0, 13.1, 13.1], "log10_prefactor": 13.1}, {"step": "Si3H8* → SiH3SiH2SiH2* + H*", "rev-vdW-DF2": [-0.68, 0.02, 13.0, 13.1, 13.1], "r²SCAN+rVV10": [-0.74, 0.02, 13.0, 13.1, 13.1], "optB88-vdW": [-0.48, 0.03, 12.9, 13.0, 13.0], "RPBE": [-0.65, 0.03, 13.0, 13.0, 13.0], "bonds_at_the_saddle": "Si–H 2.10 Å", "log10_prefactor": 13.3}, {"step": "Si3H8* → SiH3SiHSiH3* + H*", "rev-vdW-DF2": [-0.78, 0.49, 8.8, 9.7, 10.3], "r²SCAN+rVV10": [-0.99, 0.52, 8.5, 9.4, 10.1], "optB88-vdW": [-0.46, 0.48, 8.9, 9.8, 10.4], "RPBE": [-0.66, 0.29, 10.9, 11.4, 11.8], "bonds_at_the_saddle": "Si–H 2.59 Å", "log10_prefactor": 14.0}, {"step": "Si3H8* → Si3H8(g)", "rev-vdW-DF2": [3.5, 3.5, -18.2, -11.7, -7.2], "r²SCAN+rVV10": [3.94, 3.94, -22.9, -15.6, -10.5], "optB88-vdW": [3.22, 3.22, -15.2, -9.2, -5.1], "RPBE": [2.22, 2.22, -4.6, -0.5, 2.4], "log10_prefactor": 19.0}], "iPr-amd*": [{"step": "iPr-amd* → CH3CH(CH3)NC(CH3)NC(CH3)CH3* + H*", "values": "as above"}]}, "the_precursor_alone": {"about": "One dose and purge of the precursor on the clean face at 400 °C, in rev-vdW-DF2's simulation.", "gases_given_off_less_taken_up_per_nm2": {"CH3CH(CH3)NC(CH3)NC(CH3)CH3(g)": 1300, "H2(g)": 760, "Ni(iPr-amd)2(g)": -680, "C2H2(g)": 51, "HCN(g)": 37, "CH2CNH(g)": 0.39, "CH3C(CH2)NC(CH3)NC(CH3)CH3(g)": 0.051}, "left_on_each_nm2": {"C2*": 4.9, "Ni*": 3.9}, "one_of_its_routes": "Ni(iPr-amd)2(g) → Ni(s) + 2 CH3CH(CH3)NC(CH3)NC(CH3)CH3(g) + H2(g)", "steps": [{"step": "Ni(iPr-amd)2(g) → Ni(iPr-amd)2*", "values": "as above"}, {"step": "Ni(iPr-amd)2* → Ni(iPr-amd)* + iPr-amd*", "values": "as above"}, {"step": "Ni(iPr-amd)* → Ni(CH3CH(CH3)NC(CH3)NC(CH3)CH3)* + H*", "times": "2", "values": "as above"}, {"step": "Ni(CH3CH(CH3)NC(CH3)NC(CH3)CH3)* → Ni* + CH3CH(CH3)NC(CH3)NC(CH3)CH3*", "times": "2", "values": "as above"}, {"step": "Ni* + iPr-amd* → Ni(iPr-amd)*", "rev-vdW-DF2": [-0.05, 0.47, 7.7, 8.5, 9.2], "r²SCAN+rVV10": [-0.2, 0.39, 8.6, 9.3, 9.8], "optB88-vdW": [0.04, 0.56, 6.8, 7.8, 8.5], "RPBE": [0.25, 0.45, 8.0, 8.8, 9.4], "bonds_at_the_saddle": "Ni–N 2.84 Å", "log10_prefactor": 12.7}, {"step": "CH3CH(CH3)NC(CH3)NC(CH3)CH3* → CH3CH(CH3)NC(CH3)NC(CH3)CH3(g)", "times": "2", "values": "as above"}, {"step": "2 H* → H2*", "values": "as above"}, {"step": "H2* → H2(g)", "values": "as above"}, {"step": "Ni* → Ni(s)", "values": "as above"}]}, "by_thermodynamics": {"about": "Each reactant's most favourable overall reaction by itself or with the film, whatever its rate, among the calculated solids and this network's gases, by rev-vdW-DF2's free energy at 300 °C.", "Ni(iPr-amd)2": {"reaction": "15 Ni2Si(s) + Ni(iPr-amd)2(g) → Ni31Si12(s) + Si3N4(s) + 15/2 C(s) + 17/2 CH4(g)", "electronic energy, and free energy at 200, 300 and 400 °C with each gas at 1 bar, in eV": {"rev-vdW-DF2": [-9.05, -14.15, -15.05, -15.93], "r²SCAN+rVV10": [-9.67, -14.78, -15.68, -16.55], "optB88-vdW": [-9.97, -15.07, -15.97, -16.85], "RPBE": [-8.46, -13.56, -14.46, -15.34]}, "agreement": "The functionals agree on the sign at 300 °C, where they differ by up to 1.51 eV, or 10% of its mean size."}, "Si3H8": {"reaction": "3 Ni2Si(s) + Si3H8(g) → 6 NiSi(s) + 4 H2(g)", "electronic energy, and free energy at 200, 300 and 400 °C with each gas at 1 bar, in eV": {"rev-vdW-DF2": [-1.95, -3.32, -3.57, -3.83], "r²SCAN+rVV10": [-1.71, -3.09, -3.33, -3.59], "optB88-vdW": [-1.64, -3.01, -3.25, -3.51], "RPBE": [-1.15, -2.53, -2.77, -3.03]}, "agreement": "The functionals agree on the sign at 300 °C, where they differ by up to 0.80 eV, or 25% of its mean size."}}, "decomposition_in_the_gas": {"method": "Single points in Gaussian bases in our DFT code, on PBE0-D3(BJ) structures, for the single steps that a search with the learned potential OrbMol-v2 found likeliest. Saddles have transition-state theory's rates, and bonds that break without one a ceiling, from rejoining at every collision. The rates are for 10 Pa of the vapour in 100 Pa of N2, and are forward ones alone, so less is lost where the products rejoin. Surfaces, chains and routes of several steps aren't counted, and can be far faster. Against 5 measured rates of silanes' and aluminium alkyls' eliminations at high pressure, the rates were off by a mean factor of 18.1 in ωB97M-V, 19.8 in PBE0-D3(BJ) and 86.0 in r²SCAN-D4. As free-energy barriers, in ωB97M-V, 8 differences between them of over 0.2 eV (0.68 on average) were 29% off, and 100% had the right sign. So ωB97M-V missed our pass mark (tenfold, with differences under 50% off and 85% right in sign). No transition metal's rate was checked, nor the slowing at low pressure. These rates aren't in the simulation.", "Ni(iPr-amd)2": {"no_result": "It isn't given here."}, "Si3H8": {"fastest_at_400_°C": "Si3H8 → SiH3SiH + SiH4", "log10 of a ceiling on the calculated channels' forward rate per second at 200, 300 and 400 °C": {"ωB97M-V": [-6.4, -2.3, 0.6], "PBE0-D3(BJ)": [-8.8, -4.2, -1.2], "r²SCAN-D4": [-8.9, -4.2, -1.1], "ωB97M(2)": [-6.9, -2.7, 0.2], "CCSD(T)": [-7.0, -2.7, 0.2]}}}}, "simulated_growth": {"about": "Simulated every 25 °C. Growth is the metal's atoms a nm² in the last cycle, and counts from 0.15. It's unlimited, as in chemical vapour deposition, if it's over 30 or if a dose of the precursor by itself still deposits over a quarter as much after 200 to 1,900 s of it, on the shared steps, which lack any traps or routes that this cycle's add. That deposit may then still be changing, by tenfold or more. What one reactant deposits otherwise is named at about that share, and etching is a net loss of the metal. Such rates assume an endless supply of gas. Self-limited growth needn't be saturated, since the cycle may clear the residues that stop a reactant by itself. A window is where growth is self-limited, the metal's share of the deposit is within 9 at.% of the film's, the precursor doesn't go on depositing with its residues, and no foreign solid is named. One is named only if it's favoured at the end of every dose (in unlimited growth, of the precursor's), among the elements and the incomplete set of compounds, nearly all binary, that were calculated. The face also has to hold over one atom a nm² of each of its foreign elements, even if only in whole ligands, so a solid may be favoured within a window too. Of several, the one that gains most for each of its atoms is named, though another may be more stable. Wherever growth passed those tests as self-limited, up to five cycles were also run with the precursor's dose 100 times as long, and likewise with that of any co-reactant with Al or Zn. The precursor's part of a deposit is its metal, and that co-reactant's is all the rest. Unless that part was then under 4.5 atoms a nm², or under 7.5 times the usual growth, whole runs followed with the dose 10 and 100 times as long, and one that swings gives its mean. A rise from one length to the next is steep if each usual dose's length adds over 0.15 atoms a nm², and over a quarter of the usual growth. Growth doesn't count as self-limited where that part passes 45 atoms a nm² (80 for the precursor on a metal, with a co-reactant of Si or B, or with one of Al or Zn where the precursor alone deposits under 0.15) with or after a steep rise, even if it then levels off. Where the hundredfold dose gave under 45, but over 13.5 and over 22.5 times the usual growth, a dose 1,000 times as long was run too, which counts only if its own rise is steep. All those runs start from the clean face, which a longer dose can poison sooner, so a rise can be missed. The amounts are given up to 400 °C, and not for the further runs. All four functionals put every checked deposition from a halide, a carbonyl or RuO4 too far uphill, by about half of its enthalpy's mean size, so a lack of growth, or etching, may be false even where they agree.", "doubt": "Any metal from the precursor by itself grows at this compound face's rates, though it would soon cover the face, so such growth may be false. At 50 °C in rev-vdW-DF2 the deposit rises in step with the precursor's dose, though the precursor alone deposits almost nothing. That run has only the shared steps, and may crowd the precursor's own O, N or Si differently, so either result may be false. The precursor's carbon has no sink in the model's main runs, so any that stays shuts the face, and limits the growth by assumption. A lack of deposition by the precursor alone, or a window's upper end, is therefore no sign that it's stable. In the other limit, if its carbon can also become graphite with no barrier, which may be too easy, the precursor alone first goes on depositing at 200 °C in rev-vdW-DF2. Only bare C atoms and chains become graphite, so any other fragments can jam the face, and delay that by over 100 K. Growth counts as self-limited at 175 °C in rev-vdW-DF2, but may not be saturated, since at up to 100 K less the deposit rises steeply with a longer dose. In rev-vdW-DF2 at 175 to 200 and 250 to 300 °C a dose converts or removes nearly all of the main solid in the one layer within reach, so with a deeper reach it might go on. Near or below the simulated amounts of Si*, DFT's layers rebuild the face or react, so their saturation is unsure, and a real face may go on reacting.", "rev-vdW-DF2": {"outcomes": {"50 to 75 °C": "growth, off the film's composition, with solid C favoured; the deposit rises steeply with a longer dose of Ni(iPr-amd)2, to several layers", "100 to 150 °C": "no growth of Ni2Si, with solid C favoured", "175 to 200 °C": "self-limited growth, off the film's composition, with solid C favoured; a dose converts or removes nearly all of the main solid within reach, so the amounts may depend on that assumed depth", "225 °C": "unlimited growth, off the film's composition, with solid C favoured; the precursor by itself deposits more if its residues can form Ni3C (which is unstable to its elements at 300 °C, and so stands for an impure film)", "250 to 300 °C": "unlimited growth, off the film's composition, with solid C favoured; a dose converts or removes nearly all of the main solid within reach, so the amounts may depend on that assumed depth", "325 to 375 °C": "unlimited growth, off the film's composition, with solid C favoured", "400 to 650 °C": "unlimited growth, off the film's composition, with solid C favoured; the precursor by itself deposits more if its residues can form Ni3C (which is unstable to its elements at 300 °C, and so stands for an impure film)"}, "°C": [100, 150, 200, 250, 300, 350, 400], "Ni in a cycle": [0.11, 0.1, 30, 32, 100, 170, 680], "Si in a cycle": [0.22, 0.21, 60, 63, 210, 350, 1400], "Ni from the precursor alone, with no sink for its carbon": [0.029, 0.029, 0.65, 10, 73, 220, 700], "the same if its residues can form solids": [0.029, 0.031, 0.86, 12, 66, 240, 880], "Ni from the precursor alone, if its residues can form solids, and its carbon graphite, with no barrier": [0.029, 0.032, 0.86, 12, 47, 230, 900], "atoms a nm² in a cycle with longer doses of Ni(iPr-amd)2": {"50 °C, where a longer dose's amounts are still changing": {"times as long": [1, 10, 100], "Ni": [0.35, 0.61, 63], "Si": [0.7, 1.2, 120]}, "75 °C": {"times as long": [1, 10, 100], "Ni": [0.18, 34, 63], "Si": [0.35, 67, 130]}}, "still_changing_in_the_last_cycle": "50 to 150 °C", "earlier_cycles_that_did_grow_where_the_last_doesn't,_if_ten_or_more": {"100 °C": 63, "125 °C": 49, "150 °C": 51}, "C left in broken ligands by its first dose": [16, 15, 16, 15, 14, 9.9, 9.8]}, "r²SCAN+rVV10": {"outcomes": {"50 °C": "no growth of Ni2Si", "75 to 225 °C": "no growth of Ni2Si, with solid C favoured", "250 °C": "unlimited growth, off the film's composition, with solid C favoured", "275 to 650 °C": "unlimited growth, off the film's composition, with solid C favoured; the precursor by itself deposits more if its residues can form Ni3C (which is unstable to its elements at 300 °C, and so stands for an impure film)"}, "°C": [100, 150, 200, 250, 300, 350, 400], "Ni in a cycle": [0, 0, 0.0092, 0.18, 2.4, 5.8, 18], "Si in a cycle": [0, 0, 0.018, 0.35, 4.9, 12, 36], "Ni from the precursor alone, with no sink for its carbon": [0, 0, 0, 0.086, 1.2, 5.8, 17], "the same if its residues can form solids": [0, 0, 0, 0.14, 1.5, 8.4, 22], "Ni from the precursor alone, if its residues can form solids, and its carbon graphite, with no barrier": [0, 0, 0, 0.13, 1.4, 7.8, 40], "C left in broken ligands by its first dose": [16, 16, 15, 15, 15, 12, 13], "at_225_°C_where_the_cycles_give_no_growth": {"left_on_each_nm2": {"Si*": 15, "CH2C(CH)NC(CH3)NC(CH2)CH2*": 1.9, "C2*": 0.13}, "most_limiting_step": "CH3CH(CH3)NC(CH3)NC(CH3)CH3* → CH3CH(CH3)NC(CH3)NC(CH3)CH3(g), in the dose and purge of Ni(iPr-amd)2. Its barrier on the bare face is 2.80 eV. Made ten times faster both ways, it raises the growth a few cycles later from 0.048 to 0.22, the most of 15 tried that pile up no residue. Over the last 20 of 200 more cycles the mean growth is 0.19 with that haste, and 0.049 without."}}, "optB88-vdW": {"outcomes": {"50 to 100 °C": "no growth of Ni2Si, with solid C favoured", "125 °C": "unlimited growth, off the film's composition, with solid C favoured", "150 to 275 °C": "unlimited growth, off the film's composition, with solid C favoured; a dose converts or removes nearly all of the main solid within reach, so the amounts may depend on that assumed depth", "300 to 650 °C": "unlimited growth, off the film's composition, with solid C favoured"}, "°C": [100, 150, 200, 250, 300, 350, 400], "Ni in a cycle": [0.074, 32, 76, 88, 130, 490, 2000], "Si in a cycle": [0.15, 64, 150, 180, 260, 980, 4000], "Ni from the precursor alone, with no sink for its carbon": [12, 4.7, 3.7, 28, 180, 510, 2000], "Ni from the precursor alone, if its residues can form solids, and its carbon graphite, with no barrier": [12, 4.7, 3.7, 28, 190, 500, 2100], "still_changing_in_the_last_cycle": "125 and 175 °C", "C left in broken ligands by its first dose": [18, 18, 18, 18, 18, 8.5, 7.9], "at_100_°C_where_the_cycles_give_no_growth": {"left_on_each_nm2": {"Si*": 15, "CH2C(CH2)NC(CH3)NC(CH2)CH2*": 1.8, "CH2C(CH)NC(CH3)NC(CH2)CH2*": 0.1}, "most_limiting_step": "iPr-amd* → CH3CH(CH3)NC(CH3)NC(CH3)CH3* + H*, in the dose and purge of Ni(iPr-amd)2. Its barrier on the bare face is 1.12 eV. Made ten times faster both ways, it raises the growth a few cycles later from 0.074 to 0.48, the most of 13 tried that pile up no residue. Over the last 20 of 200 more cycles the mean growth is 0.53 with that haste, and 0.068 without."}}, "RPBE": {"outcomes": {"50 to 650 °C": "no growth of Ni2Si"}, "°C": [100, 150, 200, 250, 300, 350, 400], "Ni in a cycle": [0, 0, 0, 0, 0, 0, 0], "Si in a cycle": [0, 0, 0, 0, 0, 0, 0], "Ni from the precursor alone, with no sink for its carbon": [0, 0, 0, 0, 0, 0, 0], "Ni from the precursor alone, if its residues can form solids, and its carbon graphite, with no barrier": [0, 0, 0, 0, 0, 0, 0], "C left in broken ligands by its first dose": [0, 0, 0, 0, 0, 0, 0], "at_400_°C_where_the_cycles_give_no_growth": {"left_on_each_nm2": {"Si*": 15}, "most_limiting_step": "Ni(iPr-amd)2* → Ni(iPr-amd)* + iPr-amd*, in the dose and purge of Ni(iPr-amd)2. Its barrier on the bare face is 0.37 eV. Made ten times faster both ways, it raises the growth a few cycles later from 5.3e-08 to 5e-07, the most of 18 tried that pile up no residue. Over the last 20 of 200 more cycles the mean growth is 5e-07 with that haste, and 5.3e-08 without."}}, "rev-vdW-DF2, if every adsorbate crowds every other": {"50 to 75 °C": "unlimited growth, off the film's composition", "100 °C": "unlimited growth, off the film's composition; a dose converts or removes nearly all of the main solid within reach, so the amounts may depend on that assumed depth", "125 to 600 °C": "no growth of Ni2Si", "625 to 650 °C": "no growth of Ni2Si; the precursor by itself deposits more if its residues can form Ni3C (which is unstable to its elements at 300 °C, and so stands for an impure film)"}}, "one_simulated_cycle": {"about": "Cycle 100 of rev-vdW-DF2's simulation at 175 °C, on each nm². Only the largest amounts are given.", "doses": [{"dose": "Ni(iPr-amd)2", "gases_given_off_less_taken_up": {"CH3CH(CH3)NC(CH3)NC(CH3)CH3(g)": 34, "Ni(iPr-amd)2(g)": -18, "H2(g)": 17}, "left_after_its_purge": {"CH2C(CH)NC(CH3)NC(CH2)CH2*": 1.6, "SiN(C(CH3)(NCH(CH3)2))(CH(CH3)2)*": 1.5, "Si*": 1.5, "CH2C(CH2)NC(CH3)NC(CH2)CH2*": 0.25}, "change_in_solids": {"NiSi(s)": 22, "NiSi2(s)": -5.0, "Ni3Si2(s)": 0.14, "Ni2Si(s)": 0.13}}, {"dose": "Si3H8", "gases_given_off_less_taken_up": {"H2(g)": 48, "Si3H8(g)": -12, "CH3CH(CH3)NC(CH3)NC(CH3)CH3(g)": 1.5, "CH3C(CH2)NC(CH3)NC(CH3)CH3(g)": 0.024}, "left_after_its_purge": {"Si*": 15, "CH2C(CH)NC(CH3)NC(CH2)CH2*": 1.8, "CH2C(CH2)NC(CH3)NC(CH2)CH2*": 0.11}, "change_in_solids": {"NiSi2(s)": 23, "NiSi(s)": -22, "Ni3Si2(s)": -0.14, "Ni2Si(s)": -0.13}}]}, "simulated_window_up_to_400_°C": {"rev-vdW-DF2": "none", "r²SCAN+rVV10": "none", "optB88-vdW": "none", "RPBE": "none", "agreement": "No functional has one.", "rev-vdW-DF2, if every adsorbate crowds every other": "none", "self-limited growth, without the window's other conditions": {"rev-vdW-DF2": "175 to 200 °C", "r²SCAN+rVV10": "none", "optB88-vdW": "none", "RPBE": "none"}}}